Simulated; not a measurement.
{"material": "amorphous Ga₀.₈La₀.₂O₁.₀₉N₀.₂₇ on GaN", "family": "amorphous insulators on GaN and silicon carbide", "design": {"channel": "GaN", "host": "Ga", "guest": "La", "share": 0.2, "nitrogen": 0.2}, "what": "one periodic stack of amorphous Ga₀.₈La₀.₂O₁.₀₉N₀.₂₇ and GaN(0001), with two interfaces", "formula": "Ga164La11H18N137O66", "method": "Quenched from the melt with the learned potential PET-MAD, and partly relaxed in r²SCAN with the channel's inner planes held. The barriers use this stack's line-up, HSE06 edges for the channel, and dielectric-dependent PBE0 edges for the vibrating glass. The channel is two mirrored halves, whose backs are capped with hydrogen and face each other across a gap.", "check_against_measurements": {"summary": "Barriers for holes were compared with 18 photoemission values from three groups, mostly of simple oxides on GaN. A change of insulator within one group's values was 0.63 eV off, against 1.03 eV for predicting no change, but among the metal oxides alone it was hardly better than predicting no change. Barriers for electrons failed the same check (1.6 eV off, no better than no change), and oxynitrides, the interface's own dipole and the other properties are unchecked.", "properties": {"barrier for holes": {"bar": "missed, with an error in a change of 0.63 eV, where 0.5 was allowed and predicting no change gives 1.03", "least_change_taken_as_resolved": "0.65 eV"}}, "failed": {"barrier for electrons": "an error in a change of 1.63 eV, against a bar of 0.50 and 1.60 for predicting no change"}}, "known_limit": "Against 12 measured cases on GaN and SiC, ten of this method's conduction edges were within about 0.8 eV, as often high as low. MgO's was about 3 eV too low, and that of an oxide of Al and Ti 1.5 eV too high. So a change in the barrier for electrons between insulators was no better than predicting none.", "caveats": ["By our own rule, a cell is partly crystallised if its cations' strongest Bragg peak is over half a perfect crystal's. Glassy ones have 0.15 to 0.4 of it, and some lie between.", "The hybrid's gaps of these glasses can miss those of real films by about 2 eV either way. Silica's is 9.9 eV against a measured 8.9 (Afanas'ev and Stesmans, 2000), and MgO's barriers on GaN are 2.3 eV for holes and 0.1 for electrons, against a measured 1.2 and 2.8 (Supardan and colleagues, 2019)."], "against_photoemission": "This very pair wasn't compared. In the check's Ga₂O₃ on GaN, the insulator's conduction edge over the channel's valence edge is 0.38 eV below one group's measured value, and the barrier for holes is within 0.1 eV of one group's measured value. Nitrogen moves the valence edge, and this design may miss by another amount.", "quench_ps": 13.8, "partly_crystallised": false, "strongest_bragg_peak_of_the_cations": 0.144, "barriers_ev": {"electrons": 0.45, "holes": 0.379}, "r2scan_gap_at_one_k_point_ev": 1.808, "largest_force_left_ev_angstrom": 0.104, "structure_from_learned_potential": {"lattice_angstrom": [[9.567, 5.524, 0.0], [-9.567, 5.524, 0.0], [0.0, 0.0, 48.503]], "sites_fractional": [["Ga", 0.9844, 0.4871, 0.5819], ["Ga", 0.1689, 0.8353, 0.579], ["Ga", 0.0048, 0.9985, 0.5769], ["Ga", 0.177, 0.3365, 0.5782], ["Ga", 0.3234, 0.6596, 0.5802], ["Ga", 0.335, 0.1625, 0.5766], ["Ga", 0.5191, 0.5057, 0.5794], ["Ga", 0.6627, 0.8304, 0.5765], ["Ga", 0.4992, 0.9933, 0.5792], ["Ga", 0.6672, 0.3269, 0.5732], ["Ga", 0.8382, 0.6678, 0.5766], ["Ga", 0.8437, 0.1607, 0.5833], ["N", 0.155, 0.6591, 0.567], ["N", 0.3362, 0.9977, 0.5648], ["N", 0.1703, 0.1668, 0.5647], ["N", 0.3444, 0.5027, 0.5666], ["N", 0.4925, 0.8266, 0.5652], ["N", 0.5013, 0.3292, 0.5641], ["N", 0.6737, 0.6701, 0.5638], ["N", 0.8355, 0.9976, 0.5656], ["N", 0.6733, 0.1608, 0.5673], ["N", 0.8299, 0.4967, 0.5639], ["N", 0.0041, 0.8335, 0.5644], ["N", 0.0045, 0.3317, 0.5672], ["Ga", 0.1646, 0.6652, 0.5261], ["Ga", 0.3335, 0.9992, 0.5247], ["Ga", 0.167, 0.167, 0.5245], ["Ga", 0.3352, 0.5011, 0.5257], ["Ga", 0.498, 0.8318, 0.525], ["Ga", 0.4994, 0.3333, 0.524], ["Ga", 0.6672, 0.6668, 0.5243], ["Ga", 0.8338, 0.0005, 0.5252], ["Ga", 0.668, 0.1641, 0.5253], ["Ga", 0.8346, 0.5007, 0.5239], ["Ga", 0.001, 0.8336, 0.5244], ["Ga", 0.0002, 0.3333, 0.5262], ["N", 0.0, 0.5, 0.5117], ["N", 0.1667, 0.8333, 0.5117], ["N", 0.0, 0.0, 0.5117], ["N", 0.1667, 0.3333, 0.5117], ["N", 0.3333, 0.6667, 0.5117], ["N", 0.3333, 0.1667, 0.5117], ["N", 0.5, 0.5, 0.5117], ["N", 0.6667, 0.8333, 0.5117], ["N", 0.5, 0.0, 0.5117], ["N", 0.6667, 0.3333, 0.5117], ["N", 0.8333, 0.6667, 0.5117], ["N", 0.8333, 0.1667, 0.5117], ["Ga", 0.0, 0.5, 0.4714], ["Ga", 0.1667, 0.8333, 0.4714], ["Ga", 0.0, 0.0, 0.4714], ["Ga", 0.1667, 0.3333, 0.4714], ["Ga", 0.3333, 0.6667, 0.4714], ["Ga", 0.3333, 0.1667, 0.4714], ["Ga", 0.5, 0.5, 0.4714], ["Ga", 0.6667, 0.8333, 0.4714], ["Ga", 0.5, 0.0, 0.4714], ["Ga", 0.6667, 0.3333, 0.4714], ["Ga", 0.8333, 0.6667, 0.4714], ["Ga", 0.8333, 0.1667, 0.4714], ["N", 0.1667, 0.6667, 0.4582], ["N", 0.3333, 1.0, 0.4582], ["N", 0.1667, 0.1667, 0.4582], ["N", 0.3333, 0.5, 0.4582], ["N", 0.5, 0.8333, 0.4582], ["N", 0.5, 0.3333, 0.4582], ["N", 0.6667, 0.6667, 0.4582], ["N", 0.8333, 1.0, 0.4582], ["N", 0.6667, 0.1667, 0.4582], ["N", 0.8333, 0.5, 0.4582], ["N", 0.0, 0.8333, 0.4582], ["N", 1.0, 0.3333, 0.4582], ["Ga", 0.1667, 0.6667, 0.4178], ["Ga", 0.3333, 1.0, 0.4178], ["Ga", 0.1667, 0.1667, 0.4178], ["Ga", 0.3333, 0.5, 0.4178], ["Ga", 0.5, 0.8333, 0.4178], ["Ga", 0.5, 0.3333, 0.4178], ["Ga", 0.6667, 0.6667, 0.4178], ["Ga", 0.8333, 1.0, 0.4178], ["Ga", 0.6667, 0.1667, 0.4178], ["Ga", 0.8333, 0.5, 0.4178], ["Ga", 0.0, 0.8333, 0.4178], ["Ga", 1.0, 0.3333, 0.4178], ["N", 0.0, 0.5, 0.4046], ["N", 0.1667, 0.8333, 0.4046], ["N", 0.0, 0.0, 0.4046], ["N", 0.1667, 0.3333, 0.4046], ["N", 0.3333, 0.6667, 0.4046], ["N", 0.3333, 0.1667, 0.4046], ["N", 0.5, 0.5, 0.4046], ["N", 0.6667, 0.8333, 0.4046], ["N", 0.5, 0.0, 0.4046], ["N", 0.6667, 0.3333, 0.4046], ["N", 0.8333, 0.6667, 0.4046], ["N", 0.8333, 0.1667, 0.4046], ["Ga", 0.0, 0.5, 0.3643], ["Ga", 0.1667, 0.8333, 0.3643], ["Ga", 0.0, 0.0, 0.3643], ["Ga", 0.1667, 0.3333, 0.3643], ["Ga", 0.3333, 0.6667, 0.3643], ["Ga", 0.3333, 0.1667, 0.3643], ["Ga", 0.5, 0.5, 0.3643], ["Ga", 0.6667, 0.8333, 0.3643], ["Ga", 0.5, 0.0, 0.3643], ["Ga", 0.6667, 0.3333, 0.3643], ["Ga", 0.8333, 0.6667, 0.3643], ["Ga", 0.8333, 0.1667, 0.3643], ["N", 0.1667, 0.6667, 0.3511], ["N", 0.3333, 1.0, 0.3511], ["N", 0.1667, 0.1667, 0.3511], ["N", 0.3333, 0.5, 0.3511], ["N", 0.5, 0.8333, 0.3511], ["N", 0.5, 0.3333, 0.3511], ["N", 0.6667, 0.6667, 0.3511], ["N", 0.8333, 1.0, 0.3511], ["N", 0.6667, 0.1667, 0.3511], ["N", 0.8333, 0.5, 0.3511], ["N", 0.0, 0.8333, 0.3511], ["N", 1.0, 0.3333, 0.3511], ["H", 0.3333, 1.0, 0.3301], ["H", 0.1667, 0.1667, 0.3301], ["H", 0.3333, 0.5, 0.3301], ["H", 0.5, 0.8333, 0.3301], ["H", 0.6667, 0.6667, 0.3301], ["H", 0.6667, 0.1667, 0.3301], ["H", 0.8333, 0.5, 0.3301], ["H", 0.0, 0.8333, 0.3301], ["H", 1.0, 0.3333, 0.3301], ["Ga", 0.9931, 0.4942, 0.0002], ["Ga", 0.1676, 0.834, 0.0016], ["Ga", 0.0007, 0.999, 0.0002], ["Ga", 0.1647, 0.3339, 0.0015], ["Ga", 0.3215, 0.6621, 0.0003], ["Ga", 0.3313, 0.1667, 0.0022], ["Ga", 0.4975, 0.5038, 0.9999], ["Ga", 0.666, 0.8311, 0.0011], ["Ga", 0.4954, 0.9962, 0.9985], ["Ga", 0.6628, 0.3298, 0.9991], ["Ga", 0.8363, 0.6672, 0.0012], ["Ga", 0.8314, 0.1623, 0.0002], ["N", 0.1572, 0.6617, 0.014], ["N", 0.3348, 0.0017, 0.014], ["N", 0.1649, 0.167, 0.0138], ["N", 0.3315, 0.4998, 0.0137], ["N", 0.4965, 0.8304, 0.0121], ["N", 0.5007, 0.337, 0.0123], ["N", 0.6659, 0.6656, 0.0137], ["N", 0.832, 0.9975, 0.0131], ["N", 0.664, 0.1635, 0.0122], ["N", 0.8276, 0.4938, 0.0131], ["N", 0.0011, 0.8352, 0.0145], ["N", 0.9957, 0.3289, 0.0137], ["Ga", 0.1653, 0.6658, 0.0539], ["Ga", 0.3339, 1.0, 0.0539], ["Ga", 0.1662, 0.1665, 0.054], ["Ga", 0.3336, 0.5003, 0.0538], ["Ga", 0.4994, 0.8333, 0.0531], ["Ga", 0.501, 0.3346, 0.0534], ["Ga", 0.6667, 0.6665, 0.0538], ["Ga", 0.8335, 0.9998, 0.0537], ["Ga", 0.6661, 0.1661, 0.053], ["Ga", 0.8327, 0.4989, 0.0535], ["Ga", 0.0004, 0.8338, 0.054], ["Ga", 0.9994, 0.3328, 0.0538], ["N", 0.0, 0.5, 0.0667], ["N", 0.1667, 0.8333, 0.0667], ["N", 0.0, 0.0, 0.0667], ["N", 0.1667, 0.3333, 0.0667], ["N", 0.3333, 0.6667, 0.0667], ["N", 0.3333, 0.1667, 0.0667], ["N", 0.5, 0.5, 0.0667], ["N", 0.6667, 0.8333, 0.0667], ["N", 0.5, 0.0, 0.0667], ["N", 0.6667, 0.3333, 0.0667], ["N", 0.8333, 0.6667, 0.0667], ["N", 0.8333, 0.1667, 0.0667], ["Ga", 0.0, 0.5, 0.1071], ["Ga", 0.1667, 0.8333, 0.1071], ["Ga", 0.0, 0.0, 0.1071], ["Ga", 0.1667, 0.3333, 0.1071], ["Ga", 0.3333, 0.6667, 0.1071], ["Ga", 0.3333, 0.1667, 0.1071], ["Ga", 0.5, 0.5, 0.1071], ["Ga", 0.6667, 0.8333, 0.1071], ["Ga", 0.5, 0.0, 0.1071], ["Ga", 0.6667, 0.3333, 0.1071], ["Ga", 0.8333, 0.6667, 0.1071], ["Ga", 0.8333, 0.1667, 0.1071], ["N", 0.1667, 0.6667, 0.1203], ["N", 0.3333, 1.0, 0.1203], ["N", 0.1667, 0.1667, 0.1203], ["N", 0.3333, 0.5, 0.1203], ["N", 0.5, 0.8333, 0.1203], ["N", 0.5, 0.3333, 0.1203], ["N", 0.6667, 0.6667, 0.1203], ["N", 0.8333, 1.0, 0.1203], ["N", 0.6667, 0.1667, 0.1203], ["N", 0.8333, 0.5, 0.1203], ["N", 0.0, 0.8333, 0.1203], ["N", 1.0, 0.3333, 0.1203], ["Ga", 0.1667, 0.6667, 0.1606], ["Ga", 0.3333, 1.0, 0.1606], ["Ga", 0.1667, 0.1667, 0.1606], ["Ga", 0.3333, 0.5, 0.1606], ["Ga", 0.5, 0.8333, 0.1606], ["Ga", 0.5, 0.3333, 0.1606], ["Ga", 0.6667, 0.6667, 0.1606], ["Ga", 0.8333, 1.0, 0.1606], ["Ga", 0.6667, 0.1667, 0.1606], ["Ga", 0.8333, 0.5, 0.1606], ["Ga", 0.0, 0.8333, 0.1606], ["Ga", 1.0, 0.3333, 0.1606], ["N", 0.0, 0.5, 0.1738], ["N", 0.1667, 0.8333, 0.1738], ["N", 0.0, 0.0, 0.1738], ["N", 0.1667, 0.3333, 0.1738], ["N", 0.3333, 0.6667, 0.1738], ["N", 0.3333, 0.1667, 0.1738], ["N", 0.5, 0.5, 0.1738], ["N", 0.6667, 0.8333, 0.1738], ["N", 0.5, 0.0, 0.1738], ["N", 0.6667, 0.3333, 0.1738], ["N", 0.8333, 0.6667, 0.1738], ["N", 0.8333, 0.1667, 0.1738], ["Ga", 0.0, 0.5, 0.2142], ["Ga", 0.1667, 0.8333, 0.2142], ["Ga", 0.0, 0.0, 0.2142], ["Ga", 0.1667, 0.3333, 0.2142], ["Ga", 0.3333, 0.6667, 0.2142], ["Ga", 0.3333, 0.1667, 0.2142], ["Ga", 0.5, 0.5, 0.2142], ["Ga", 0.6667, 0.8333, 0.2142], ["Ga", 0.5, 0.0, 0.2142], ["Ga", 0.6667, 0.3333, 0.2142], ["Ga", 0.8333, 0.6667, 0.2142], ["Ga", 0.8333, 0.1667, 0.2142], ["N", 0.1667, 0.6667, 0.2274], ["N", 0.3333, 1.0, 0.2274], ["N", 0.1667, 0.1667, 0.2274], ["N", 0.3333, 0.5, 0.2274], ["N", 0.5, 0.8333, 0.2274], ["N", 0.5, 0.3333, 0.2274], ["N", 0.6667, 0.6667, 0.2274], ["N", 0.8333, 1.0, 0.2274], ["N", 0.6667, 0.1667, 0.2274], ["N", 0.8333, 0.5, 0.2274], ["N", 0.0, 0.8333, 0.2274], ["N", 1.0, 0.3333, 0.2274], ["H", 0.3333, 1.0, 0.2484], ["H", 0.1667, 0.1667, 0.2484], ["H", 0.3333, 0.5, 0.2484], ["H", 0.5, 0.8333, 0.2484], ["H", 0.6667, 0.6667, 0.2484], ["H", 0.6667, 0.1667, 0.2484], ["H", 0.8333, 0.5, 0.2484], ["H", 0.0, 0.8333, 0.2484], ["H", 1.0, 0.3333, 0.2484], ["N", 0.2997, 0.653, 0.9618], ["La", 0.0731, 0.1898, 0.8152], ["Ga", 0.736, 0.0974, 0.692], ["Ga", 0.0464, 0.174, 0.6329], ["O", 0.1577, 0.4183, 0.8092], ["Ga", 0.9111, 0.8538, 0.83], ["Ga", 0.9733, 0.7709, 0.6989], ["O", 0.4738, 0.5623, 0.8121], ["O", 0.6773, 0.477, 0.8424], ["Ga", 0.3789, 0.5521, 0.7272], ["Ga", 0.627, 0.9087, 0.748], ["Ga", 0.0241, 0.1095, 0.8908], ["O", 0.3495, 0.9958, 0.8043], ["Ga", 0.728, 0.4719, 0.6279], ["N", 0.9303, 0.468, 0.8574], ["Ga", 0.4701, 0.1164, 0.6357], ["Ga", 0.4638, 0.195, 0.818], ["O", 0.3132, 0.2092, 0.7199], ["O", 0.8203, 0.1436, 0.9606], ["O", 0.3786, 0.1187, 0.8524], ["O", 0.8858, 0.7733, 0.8658], ["O", 0.4851, 0.9799, 0.6171], ["O", 0.7085, 0.0791, 0.7292], ["N", 0.9044, 0.4531, 0.6191], ["O", 0.3533, 0.2677, 0.8075], ["O", 0.6431, 0.8163, 0.6139], ["Ga", 0.0097, 0.8336, 0.9496], ["La", 0.4689, 0.7854, 0.6444], ["O", 0.7977, 0.6966, 0.7147], ["O", 0.0115, 0.8228, 0.6619], ["Ga", 0.9795, 0.3699, 0.8855], ["Ga", 0.8357, 0.9932, 0.944], ["O", 0.1712, 0.8469, 0.9642], ["O", 0.0744, 0.7074, 0.7488], ["O", 0.8519, 0.6659, 0.6148], ["O", 0.9764, 0.4478, 0.9623], ["O", 0.3893, 0.0812, 0.913], ["Ga", 0.4672, 0.1486, 0.9468], ["Ga", 0.5084, 0.3424, 0.7355], ["O", 0.2761, 0.7559, 0.6747], ["O", 0.5638, 0.9721, 0.7749], ["O", 0.5314, 0.9298, 0.8347], ["O", 0.7926, 0.9047, 0.7526], ["O", 0.6095, 0.6896, 0.6723], ["O", 0.176, 0.8614, 0.6169], ["N", 0.1866, 0.8064, 0.863], ["Ga", 0.1737, 0.18, 0.9484], ["O", 0.5985, 0.4665, 0.7675], ["O", 0.8807, 0.4917, 0.7911], ["O", 0.9134, 0.3975, 0.7332], ["N", 0.8534, 0.9681, 0.9067], ["O", 0.3477, 0.1684, 0.6159], ["Ga", 0.8166, 0.3003, 0.9453], ["O", 0.1029, 0.1098, 0.7677], ["N", 0.8624, 0.2914, 0.6801], ["O", 0.4628, 0.3567, 0.8887], ["O", 0.7871, 0.713, 0.8078], ["Ga", 0.4392, 0.8899, 0.8023], ["Ga", 0.1581, 0.984, 0.6416], ["O", 0.1646, 0.3332, 0.9629], ["N", 0.8524, 0.6737, 0.9631], ["O", 0.2083, 0.3247, 0.6168], ["O", 0.6709, 0.8273, 0.9605], ["O", 0.6829, 0.6321, 0.9101], ["O", 0.4729, 0.9956, 0.9605], ["N", 0.1155, 0.1225, 0.6646], ["Ga", 0.8039, 0.4252, 0.8256], ["O", 0.3121, 0.8819, 0.7222], ["N", 0.1998, 0.5306, 0.7177], ["O", 0.4583, 0.7281, 0.9131], ["O", 0.0195, 0.2403, 0.8685], ["La", 0.2909, 0.8216, 0.9246], ["Ga", 0.1166, 0.6181, 0.8569], ["Ga", 0.6374, 0.6137, 0.8322], ["La", 0.703, 0.2371, 0.7636], ["O", 0.6487, 0.2655, 0.6333], ["O", 0.5019, 0.4889, 0.714], ["Ga", 0.2965, 0.19, 0.6819], ["La", 0.811, 0.8182, 0.6397], ["Ga", 0.3798, 0.942, 0.6875], ["O", 0.8143, 0.3165, 0.9083], ["O", 0.0254, 0.0046, 0.6157], ["N", 0.6129, 0.7221, 0.86], ["N", 0.0306, 0.1995, 0.7216], ["Ga", 0.7508, 0.7959, 0.8883], ["O", 0.0602, 0.9424, 0.7159], ["O", 0.807, 0.959, 0.6887], ["O", 0.7355, 0.5024, 0.6679], ["O", 0.6507, 0.2985, 0.9587], ["O", 0.4079, 0.3616, 0.6652], ["N", 0.0073, 0.0068, 0.9601], ["O", 0.3362, 0.1873, 0.9636], ["Ga", 0.6929, 0.7783, 0.7063], ["O", 0.9952, 0.6137, 0.6945], ["O", 0.3053, 0.7068, 0.7956], ["Ga", 0.0231, 0.3598, 0.7089], ["Ga", 0.8183, 0.4288, 0.6978], ["O", 0.2729, 0.5953, 0.8539], ["Ga", 0.4759, 0.697, 0.9488], ["O", 0.649, 0.2538, 0.8134], ["Ga", 0.0606, 0.8456, 0.8812], ["O", 0.134, 0.0383, 0.8753], ["O", 0.2826, 0.6477, 0.6175], ["Ga", 0.4314, 0.4229, 0.7851], ["N", 0.1426, 0.498, 0.9066], ["Ga", 0.6612, 0.888, 0.8408], ["Ga", 0.1996, 0.2579, 0.7422], ["O", 0.0588, 0.7936, 0.9162], ["Ga", 0.1772, 0.6893, 0.7144], ["O", 0.6646, 0.3532, 0.7199], ["Ga", 0.9256, 0.0926, 0.7544], ["O", 0.5128, 0.5484, 0.9609], ["La", 0.7009, 0.4461, 0.8882], ["N", 0.3111, 0.4314, 0.7587], ["N", 0.872, 0.1507, 0.6227], ["O", 0.0895, 0.9504, 0.8181], ["Ga", 0.835, 0.2827, 0.6391], ["O", 0.1935, 0.2195, 0.9118], ["La", 0.0838, 0.658, 0.6425], ["Ga", 0.3163, 0.5793, 0.8182], ["N", 0.5623, 0.489, 0.6168], ["La", 0.0867, 0.5013, 0.7701], ["La", 0.833, 0.6487, 0.7638], ["Ga", 0.1492, 0.4839, 0.9448], ["Ga", 0.5763, 0.5075, 0.6788], ["Ga", 0.6945, 0.6442, 0.9474], ["O", 0.5617, 0.9914, 0.6766], ["O", 0.8478, 0.9817, 0.8322], ["La", 0.2394, 0.9893, 0.7558], ["Ga", 0.2385, 0.9491, 0.8367], ["N", 0.3373, 0.0567, 0.6654], ["O", 0.4638, 0.1837, 0.7581], ["La", 0.3655, 0.5217, 0.8888], ["Ga", 0.0047, 0.055, 0.6968], ["Ga", 0.3297, 0.1683, 0.8869], ["O", 0.9204, 0.2134, 0.7799], ["O", 0.535, 0.7467, 0.7269], ["Ga", 0.3848, 0.3507, 0.6273]]}, "structure_after_r2scan": {"lattice_angstrom": [[9.567, 5.524, 0.0], [-9.567, 5.524, 0.0], [0.0, 0.0, 48.503]], "sites_fractional": [["Ga", 0.9847, 0.4916, 0.5816], ["Ga", 0.1706, 0.8402, 0.5787], ["Ga", 0.0048, 0.0008, 0.5766], ["Ga", 0.1762, 0.3403, 0.5776], ["Ga", 0.3251, 0.6633, 0.5802], ["Ga", 0.334, 0.1672, 0.5762], ["Ga", 0.5188, 0.5085, 0.5788], ["Ga", 0.6643, 0.8334, 0.5767], ["Ga", 0.5008, 0.9967, 0.5788], ["Ga", 0.6627, 0.3222, 0.5787], ["Ga", 0.8379, 0.6695, 0.5765], ["Ga", 0.8433, 0.1639, 0.5825], ["N", 0.1567, 0.6632, 0.567], ["N", 0.3375, 0.0023, 0.5647], ["N", 0.1691, 0.1698, 0.5643], ["N", 0.344, 0.506, 0.5661], ["N", 0.4937, 0.8291, 0.5652], ["N", 0.5026, 0.3314, 0.5645], ["N", 0.6746, 0.6736, 0.5636], ["N", 0.8363, 0.0003, 0.5654], ["N", 0.6739, 0.1621, 0.5668], ["N", 0.8249, 0.4945, 0.5649], ["N", 0.0045, 0.8357, 0.5642], ["N", 0.0045, 0.3358, 0.5668], ["Ga", 0.1645, 0.6656, 0.5262], ["Ga", 0.3339, 0.9999, 0.5247], ["Ga", 0.1671, 0.1674, 0.5244], ["Ga", 0.3354, 0.5017, 0.5256], ["Ga", 0.4982, 0.8324, 0.5252], ["Ga", 0.5011, 0.3335, 0.5247], ["Ga", 0.6674, 0.6674, 0.5243], ["Ga", 0.8337, 0.0009, 0.5252], ["Ga", 0.6683, 0.1661, 0.5258], ["Ga", 0.8323, 0.4989, 0.525], ["Ga", 0.0008, 0.8336, 0.5245], ["Ga", 0.0001, 0.3339, 0.526], ["N", 0.0, 0.5, 0.5117], ["N", 0.1667, 0.8333, 0.5117], ["N", 0.0, 0.0, 0.5117], ["N", 0.1667, 0.3333, 0.5117], ["N", 0.3333, 0.6667, 0.5117], ["N", 0.3333, 0.1667, 0.5117], ["N", 0.5, 0.5, 0.5117], ["N", 0.6667, 0.8333, 0.5117], ["N", 0.5, 0.0, 0.5117], ["N", 0.6667, 0.3333, 0.5117], ["N", 0.8333, 0.6667, 0.5117], ["N", 0.8333, 0.1667, 0.5117], ["Ga", 0.0, 0.5, 0.4714], ["Ga", 0.1667, 0.8333, 0.4714], ["Ga", 0.0, 0.0, 0.4714], ["Ga", 0.1667, 0.3333, 0.4714], ["Ga", 0.3333, 0.6667, 0.4714], ["Ga", 0.3333, 0.1667, 0.4714], ["Ga", 0.5, 0.5, 0.4714], ["Ga", 0.6667, 0.8333, 0.4714], ["Ga", 0.5, 0.0, 0.4714], ["Ga", 0.6667, 0.3333, 0.4714], ["Ga", 0.8333, 0.6667, 0.4714], ["Ga", 0.8333, 0.1667, 0.4714], ["N", 0.1667, 0.6667, 0.4582], ["N", 0.3333, 1.0, 0.4582], ["N", 0.1667, 0.1667, 0.4582], ["N", 0.3333, 0.5, 0.4582], ["N", 0.5, 0.8333, 0.4582], ["N", 0.5, 0.3333, 0.4582], ["N", 0.6667, 0.6667, 0.4582], ["N", 0.8333, 1.0, 0.4582], ["N", 0.6667, 0.1667, 0.4582], ["N", 0.8333, 0.5, 0.4582], ["N", 0.0, 0.8333, 0.4582], ["N", 1.0, 0.3333, 0.4582], ["Ga", 0.1667, 0.6667, 0.4178], ["Ga", 0.3333, 1.0, 0.4178], ["Ga", 0.1667, 0.1667, 0.4178], ["Ga", 0.3333, 0.5, 0.4178], ["Ga", 0.5, 0.8333, 0.4178], ["Ga", 0.5, 0.3333, 0.4178], ["Ga", 0.6667, 0.6667, 0.4178], ["Ga", 0.8333, 1.0, 0.4178], ["Ga", 0.6667, 0.1667, 0.4178], ["Ga", 0.8333, 0.5, 0.4178], ["Ga", 0.0, 0.8333, 0.4178], ["Ga", 1.0, 0.3333, 0.4178], ["N", 0.0, 0.5, 0.4046], ["N", 0.1667, 0.8333, 0.4046], ["N", 0.0, 0.0, 0.4046], ["N", 0.1667, 0.3333, 0.4046], ["N", 0.3333, 0.6667, 0.4046], ["N", 0.3333, 0.1667, 0.4046], ["N", 0.5, 0.5, 0.4046], ["N", 0.6667, 0.8333, 0.4046], ["N", 0.5, 0.0, 0.4046], ["N", 0.6667, 0.3333, 0.4046], ["N", 0.8333, 0.6667, 0.4046], ["N", 0.8333, 0.1667, 0.4046], ["Ga", 0.0, 0.5, 0.3643], ["Ga", 0.1667, 0.8333, 0.3643], ["Ga", 0.0, 0.0, 0.3643], ["Ga", 0.1667, 0.3333, 0.3643], ["Ga", 0.3333, 0.6667, 0.3643], ["Ga", 0.3333, 0.1667, 0.3643], ["Ga", 0.5, 0.5, 0.3643], ["Ga", 0.6667, 0.8333, 0.3643], ["Ga", 0.5, 0.0, 0.3643], ["Ga", 0.6667, 0.3333, 0.3643], ["Ga", 0.8333, 0.6667, 0.3643], ["Ga", 0.8333, 0.1667, 0.3643], ["N", 0.1667, 0.6667, 0.3511], ["N", 0.3333, 1.0, 0.3511], ["N", 0.1667, 0.1667, 0.3511], ["N", 0.3333, 0.5, 0.3511], ["N", 0.5, 0.8333, 0.3511], ["N", 0.5, 0.3333, 0.3511], ["N", 0.6667, 0.6667, 0.3511], ["N", 0.8333, 1.0, 0.3511], ["N", 0.6667, 0.1667, 0.3511], ["N", 0.8333, 0.5, 0.3511], ["N", 0.0, 0.8333, 0.3511], ["N", 1.0, 0.3333, 0.3511], ["H", 0.3333, 1.0, 0.3301], ["H", 0.1667, 0.1667, 0.3301], ["H", 0.3333, 0.5, 0.3301], ["H", 0.5, 0.8333, 0.3301], ["H", 0.6667, 0.6667, 0.3301], ["H", 0.6667, 0.1667, 0.3301], ["H", 0.8333, 0.5, 0.3301], ["H", 0.0, 0.8333, 0.3301], ["H", 1.0, 0.3333, 0.3301], ["Ga", 0.9939, 0.4955, 1.0], ["Ga", 0.1682, 0.835, 0.0011], ["Ga", 0.0013, 0.0005, 0.9997], ["Ga", 0.1653, 0.3354, 0.0012], ["Ga", 0.3221, 0.6635, 0.9999], ["Ga", 0.3317, 0.1679, 0.0018], ["Ga", 0.4984, 0.5052, 0.9996], ["Ga", 0.6671, 0.8327, 0.0007], ["Ga", 0.4959, 0.9977, 0.998], ["Ga", 0.6634, 0.3309, 0.9989], ["Ga", 0.8376, 0.6686, 0.0006], ["Ga", 0.8321, 0.1641, 0.9996], ["N", 0.1578, 0.6631, 0.0139], ["N", 0.3354, 0.0028, 0.0139], ["N", 0.1655, 0.1683, 0.0137], ["N", 0.3324, 0.5011, 0.0136], ["N", 0.4975, 0.832, 0.0119], ["N", 0.5013, 0.3381, 0.0122], ["N", 0.667, 0.6673, 0.0135], ["N", 0.8328, 0.9993, 0.0128], ["N", 0.6647, 0.1646, 0.0121], ["N", 0.8284, 0.4953, 0.0129], ["N", 0.002, 0.8367, 0.0143], ["N", 0.9964, 0.3302, 0.0136], ["Ga", 0.1652, 0.666, 0.0537], ["Ga", 0.3339, 0.0001, 0.0537], ["Ga", 0.1661, 0.1667, 0.0538], ["Ga", 0.3336, 0.5003, 0.0536], ["Ga", 0.4995, 0.8335, 0.0529], ["Ga", 0.5011, 0.3348, 0.0532], ["Ga", 0.6668, 0.6667, 0.0536], ["Ga", 0.8336, 0.0001, 0.0534], ["Ga", 0.6661, 0.1662, 0.0529], ["Ga", 0.8327, 0.4991, 0.0533], ["Ga", 0.0005, 0.834, 0.0538], ["Ga", 0.9994, 0.3329, 0.0536], ["N", 0.0, 0.5, 0.0667], ["N", 0.1667, 0.8333, 0.0667], ["N", 0.0, 0.0, 0.0667], ["N", 0.1667, 0.3333, 0.0667], ["N", 0.3333, 0.6667, 0.0667], ["N", 0.3333, 0.1667, 0.0667], ["N", 0.5, 0.5, 0.0667], ["N", 0.6667, 0.8333, 0.0667], ["N", 0.5, 0.0, 0.0667], ["N", 0.6667, 0.3333, 0.0667], ["N", 0.8333, 0.6667, 0.0667], ["N", 0.8333, 0.1667, 0.0667], ["Ga", 0.0, 0.5, 0.1071], ["Ga", 0.1667, 0.8333, 0.1071], ["Ga", 0.0, 0.0, 0.1071], ["Ga", 0.1667, 0.3333, 0.1071], ["Ga", 0.3333, 0.6667, 0.1071], ["Ga", 0.3333, 0.1667, 0.1071], ["Ga", 0.5, 0.5, 0.1071], ["Ga", 0.6667, 0.8333, 0.1071], ["Ga", 0.5, 0.0, 0.1071], ["Ga", 0.6667, 0.3333, 0.1071], ["Ga", 0.8333, 0.6667, 0.1071], ["Ga", 0.8333, 0.1667, 0.1071], ["N", 0.1667, 0.6667, 0.1203], ["N", 0.3333, 1.0, 0.1203], ["N", 0.1667, 0.1667, 0.1203], ["N", 0.3333, 0.5, 0.1203], ["N", 0.5, 0.8333, 0.1203], ["N", 0.5, 0.3333, 0.1203], ["N", 0.6667, 0.6667, 0.1203], ["N", 0.8333, 1.0, 0.1203], ["N", 0.6667, 0.1667, 0.1203], ["N", 0.8333, 0.5, 0.1203], ["N", 0.0, 0.8333, 0.1203], ["N", 1.0, 0.3333, 0.1203], ["Ga", 0.1667, 0.6667, 0.1606], ["Ga", 0.3333, 1.0, 0.1606], ["Ga", 0.1667, 0.1667, 0.1606], ["Ga", 0.3333, 0.5, 0.1606], ["Ga", 0.5, 0.8333, 0.1606], ["Ga", 0.5, 0.3333, 0.1606], ["Ga", 0.6667, 0.6667, 0.1606], ["Ga", 0.8333, 1.0, 0.1606], ["Ga", 0.6667, 0.1667, 0.1606], ["Ga", 0.8333, 0.5, 0.1606], ["Ga", 0.0, 0.8333, 0.1606], ["Ga", 1.0, 0.3333, 0.1606], ["N", 0.0, 0.5, 0.1738], ["N", 0.1667, 0.8333, 0.1738], ["N", 0.0, 0.0, 0.1738], ["N", 0.1667, 0.3333, 0.1738], ["N", 0.3333, 0.6667, 0.1738], ["N", 0.3333, 0.1667, 0.1738], ["N", 0.5, 0.5, 0.1738], ["N", 0.6667, 0.8333, 0.1738], ["N", 0.5, 0.0, 0.1738], ["N", 0.6667, 0.3333, 0.1738], ["N", 0.8333, 0.6667, 0.1738], ["N", 0.8333, 0.1667, 0.1738], ["Ga", 0.0, 0.5, 0.2142], ["Ga", 0.1667, 0.8333, 0.2142], ["Ga", 0.0, 0.0, 0.2142], ["Ga", 0.1667, 0.3333, 0.2142], ["Ga", 0.3333, 0.6667, 0.2142], ["Ga", 0.3333, 0.1667, 0.2142], ["Ga", 0.5, 0.5, 0.2142], ["Ga", 0.6667, 0.8333, 0.2142], ["Ga", 0.5, 0.0, 0.2142], ["Ga", 0.6667, 0.3333, 0.2142], ["Ga", 0.8333, 0.6667, 0.2142], ["Ga", 0.8333, 0.1667, 0.2142], ["N", 0.1667, 0.6667, 0.2274], ["N", 0.3333, 1.0, 0.2274], ["N", 0.1667, 0.1667, 0.2274], ["N", 0.3333, 0.5, 0.2274], ["N", 0.5, 0.8333, 0.2274], ["N", 0.5, 0.3333, 0.2274], ["N", 0.6667, 0.6667, 0.2274], ["N", 0.8333, 1.0, 0.2274], ["N", 0.6667, 0.1667, 0.2274], ["N", 0.8333, 0.5, 0.2274], ["N", 0.0, 0.8333, 0.2274], ["N", 1.0, 0.3333, 0.2274], ["H", 0.3333, 1.0, 0.2484], ["H", 0.1667, 0.1667, 0.2484], ["H", 0.3333, 0.5, 0.2484], ["H", 0.5, 0.8333, 0.2484], ["H", 0.6667, 0.6667, 0.2484], ["H", 0.6667, 0.1667, 0.2484], ["H", 0.8333, 0.5, 0.2484], ["H", 0.0, 0.8333, 0.2484], ["H", 1.0, 0.3333, 0.2484], ["N", 0.3004, 0.6549, 0.9615], ["La", 0.0681, 0.2016, 0.8133], ["Ga", 0.7442, 0.1127, 0.6908], ["Ga", 0.0511, 0.1826, 0.6321], ["O", 0.1558, 0.4324, 0.8081], ["Ga", 0.913, 0.8672, 0.8296], ["Ga", 0.9817, 0.7846, 0.6991], ["O", 0.4758, 0.5775, 0.8115], ["O", 0.6798, 0.49, 0.8415], ["Ga", 0.3827, 0.5673, 0.7268], ["Ga", 0.6218, 0.9229, 0.7465], ["Ga", 0.026, 0.1196, 0.8903], ["O", 0.353, 0.0113, 0.8036], ["Ga", 0.728, 0.4885, 0.6277], ["N", 0.9323, 0.4792, 0.8567], ["Ga", 0.473, 0.132, 0.633], ["Ga", 0.4658, 0.2099, 0.8173], ["O", 0.3176, 0.2241, 0.7195], ["O", 0.8221, 0.1483, 0.9601], ["O", 0.3805, 0.1335, 0.8517], ["O", 0.8874, 0.7847, 0.8651], ["O", 0.4871, 0.9904, 0.6168], ["O", 0.7096, 0.094, 0.7279], ["N", 0.9167, 0.4706, 0.6195], ["O", 0.3559, 0.2835, 0.807], ["O", 0.6529, 0.8316, 0.6141], ["Ga", 0.0117, 0.8372, 0.9491], ["La", 0.4778, 0.7987, 0.6447], ["O", 0.8032, 0.7067, 0.7137], ["O", 0.0211, 0.8387, 0.662], ["Ga", 0.9837, 0.3834, 0.885], ["Ga", 0.8382, 0.9983, 0.9434], ["O", 0.1716, 0.848, 0.9638], ["O", 0.0779, 0.7239, 0.7467], ["O", 0.8521, 0.6765, 0.6147], ["O", 0.9771, 0.451, 0.9621], ["O", 0.3905, 0.0886, 0.9125], ["Ga", 0.4677, 0.1518, 0.9464], ["Ga", 0.5127, 0.3578, 0.7353], ["O", 0.2848, 0.7756, 0.6746], ["O", 0.5682, 0.9867, 0.7747], ["O", 0.5312, 0.9407, 0.8349], ["O", 0.7896, 0.914, 0.7473], ["O", 0.6204, 0.7082, 0.6731], ["O", 0.179, 0.8732, 0.6164], ["N", 0.1851, 0.8179, 0.8607], ["Ga", 0.1743, 0.1828, 0.948], ["O", 0.6008, 0.4828, 0.7668], ["O", 0.8842, 0.5031, 0.7904], ["O", 0.9161, 0.4112, 0.7324], ["N", 0.8544, 0.978, 0.9059], ["O", 0.3418, 0.1772, 0.6154], ["Ga", 0.8174, 0.3055, 0.9448], ["O", 0.103, 0.1216, 0.7662], ["N", 0.8674, 0.3068, 0.6789], ["O", 0.4633, 0.3676, 0.888], ["O", 0.7888, 0.728, 0.8068], ["Ga", 0.4426, 0.9056, 0.8021], ["Ga", 0.1659, 0.9996, 0.6413], ["O", 0.1649, 0.3355, 0.9627], ["N", 0.8541, 0.6768, 0.9625], ["O", 0.2094, 0.3359, 0.616], ["O", 0.6735, 0.8303, 0.9602], ["O", 0.6869, 0.6425, 0.9099], ["O", 0.4733, 0.9987, 0.9601], ["N", 0.124, 0.1363, 0.6636], ["Ga", 0.8059, 0.4368, 0.8249], ["O", 0.3225, 0.9006, 0.7216], ["N", 0.2048, 0.5463, 0.7164], ["O", 0.4638, 0.7362, 0.9132], ["O", 0.0242, 0.2533, 0.8683], ["La", 0.2922, 0.8248, 0.9238], ["Ga", 0.1171, 0.6309, 0.855], ["Ga", 0.6397, 0.6271, 0.8312], ["La", 0.7071, 0.2509, 0.7631], ["O", 0.6439, 0.2849, 0.6202], ["O", 0.5047, 0.5028, 0.714], ["Ga", 0.3047, 0.2076, 0.6814], ["La", 0.8176, 0.8319, 0.6407], ["Ga", 0.3914, 0.963, 0.687], ["O", 0.8171, 0.3266, 0.908], ["O", 0.0273, 0.013, 0.6152], ["N", 0.6138, 0.7326, 0.8595], ["N", 0.0356, 0.2152, 0.7202], ["Ga", 0.7525, 0.8046, 0.8877], ["O", 0.0662, 0.9577, 0.7154], ["O", 0.8163, 0.9767, 0.6875], ["O", 0.7286, 0.5009, 0.6672], ["O", 0.651, 0.2999, 0.9589], ["O", 0.4098, 0.3805, 0.665], ["N", 0.0083, 0.0098, 0.9597], ["O", 0.3357, 0.1885, 0.9634], ["Ga", 0.7066, 0.8011, 0.708], ["O", 0.0003, 0.6263, 0.6931], ["O", 0.3087, 0.7226, 0.7948], ["Ga", 0.0286, 0.3763, 0.7083], ["Ga", 0.8219, 0.4418, 0.6975], ["O", 0.2725, 0.6065, 0.8528], ["Ga", 0.4759, 0.6981, 0.9487], ["O", 0.651, 0.2667, 0.8129], ["Ga", 0.063, 0.8564, 0.8803], ["O", 0.1351, 0.0487, 0.8744], ["O", 0.2931, 0.6609, 0.6177], ["Ga", 0.4329, 0.438, 0.7845], ["N", 0.1464, 0.5103, 0.9065], ["Ga", 0.6616, 0.9003, 0.8413], ["Ga", 0.2025, 0.2727, 0.7413], ["O", 0.064, 0.8059, 0.9152], ["Ga", 0.1868, 0.7074, 0.7129], ["O", 0.6674, 0.3668, 0.7194], ["Ga", 0.9261, 0.1029, 0.7519], ["O", 0.5153, 0.5521, 0.9609], ["La", 0.7029, 0.4556, 0.8872], ["N", 0.312, 0.4462, 0.7581], ["N", 0.8792, 0.1645, 0.6218], ["O", 0.0901, 0.9657, 0.817], ["Ga", 0.8618, 0.3059, 0.6384], ["O", 0.1946, 0.2247, 0.9117], ["La", 0.0937, 0.6736, 0.6424], ["Ga", 0.317, 0.5921, 0.8171], ["N", 0.5615, 0.5028, 0.6165], ["La", 0.0933, 0.5204, 0.7688], ["La", 0.8355, 0.6597, 0.7631], ["Ga", 0.1503, 0.4872, 0.9443], ["Ga", 0.5801, 0.5243, 0.6791], ["Ga", 0.6969, 0.6523, 0.9472], ["O", 0.5709, 0.01, 0.675], ["O", 0.8472, 0.9933, 0.832], ["La", 0.2455, 0.006, 0.7549], ["Ga", 0.2393, 0.966, 0.8357], ["N", 0.3512, 0.0786, 0.6645], ["O", 0.4688, 0.2001, 0.7579], ["La", 0.3706, 0.5344, 0.887], ["Ga", 0.0136, 0.0706, 0.6958], ["Ga", 0.331, 0.1781, 0.8867], ["O", 0.9161, 0.2162, 0.7784], ["O", 0.5348, 0.7607, 0.7256], ["Ga", 0.3858, 0.3639, 0.6271]]}, "definitions": "The barrier for holes is the channel's valence edge less the insulator's, and that for electrons is the insulator's conduction edge less the channel's. By our own rule, the glass's valence edge passes over one filled level for every 20 anions, which in oxides usually puts it 0.2 to 0.7 eV under the highest, and with nitrogen can put it further. Its conduction edge passes over up to as many empty levels that are spread over fewer than ten atoms.", "run_times": ["r²SCAN and HSE06 on the channel's crystal (4 atoms): 11 s on 16 vCPUs (Intel Xeon).", "melt, quench and vibrations of the glass with PET-MAD, 6 runs (118 atoms): 1,920 to 2,271 s each on 4 vCPUs (AMD EPYC).", "r²SCAN relaxation of the glass in the DFT code, 6 runs (118 atoms): 245 to 579 s each on 16 vCPUs (AMD EPYC, Intel Xeon).", "levels of the glass in the DFT code, once with HSE06 and twice with dielectric-dependent PBE0, 6 runs (118 atoms): 449 to 934 s each on 16 vCPUs (AMD EPYC, Intel Xeon).", "melt and quench of the insulator on the channel with PET-MAD, 10 runs (306 atoms): 1,355 to 2,861 s each on 16 vCPUs (AMD EPYC).", "r²SCAN relaxation of the stack in the DFT code, 10 runs (396 atoms): 473 to 1,225 s each on 16 vCPUs (AMD EPYC, Intel Xeon)."]}